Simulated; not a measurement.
{"formula": "NaP", "space_group": "P2_12_12_1", "property": "point defect", "of": {"defect": "As on P's site", "site": ["P", "4a", 0.1543, 0.1798, 0.1166]}, "method": {"name": "HSE06 supercell at one k-point, with the atoms held where r²SCAN left them after a search in PBEsol, and corrected for its size", "program": "VASP 6.6.1, with our DFT code for the band gap and the permittivities, and pydefect 0.10.1 for the correction"}, "notes": ["An electron that might trap itself beside it wasn't sought. Only the nearest neighbours are listed, so longer bonds may be left out.", "The remaining notes are on the crystal's structure and ground state.", "The gap in r²SCAN is typically 20 to 30% too narrow, by our tests."], "caution": "Some of these results are doubtful; see the notes after them.", "structure": {"cell": {"a": 5.605, "b": 6.02, "c": 10.084}, "sites": [["Na", "4a", 0.1149, 0.1125, 0.4185], ["Na", "4a", 0.1557, 0.3349, 0.7843], ["P", "4a", 0.1121, 0.5566, 0.5338], ["P", "4a", 0.1543, 0.1798, 0.1166]], "relaxed_in": "r²SCAN", "starting_structure": "a measured one from the Crystallography Open Database"}, "values": {"host_band_gap_eV": 1.55, "stable_charges": [0], "transition_levels": []}, "ground_state": {"method": "r²SCAN", "program": "our DFT code", "energy_above_hull_meV_per_atom": 0, "magnetic_order": "none"}, "notes_on_the_results": {"notes": ["Charges from +2 to −2 were calculated, in a supercell of 64 atoms whose images lie 11.7 Å apart. There, at one mean-value k-point, away from Γ, VASP relaxed 19 defect structures with PBEsol, and then, with r²SCAN, the best at each charge that the defect held. A relaxation stops, often at its first step in the second functional, once it is predicted to gain under 4 meV more in the first or 8 meV in the second, and that gain is counted. One that runs out of steps may have up to 50 meV left. The size correction (after Kumagai and Oba) uses a static permittivity of 10.4 to 14.3 by axis. Of two sites it is on the one that is lowest at a charge of 0, by 0.08 eV in PBEsol. Its other charges were started only there, and on another site its levels may differ.", "VASP then ran HSE06 on two of the defect's structures and on the perfect cell, with the atoms held. Those are the states that were stable in r²SCAN or might become so, and the hybrid hasn't tested any other charge. The valence-band top is the perfect cell's highest level, moved by r²SCAN's step from its k-point to the true top, and the gap of 1.6 eV is HSE06's by our DFT code.", "The defect is neutral at every Fermi level, with no level found in the gap. No positive state was found to be stable in the gap. No negative state was found to be stable in the gap (though the crossing (0/−1) lies only 0.44 eV inside the conduction band).", "Counting from the valence-band top, the study from r²SCAN's energies, in the same gap, has no level in the gap.", "At a charge of 0, it has 2 P at 2.37 Å, where P had 2 P at 2.22 to 2.25 Å.", "Another form of this crystal is 4 meV per atom lower, so this one may be unstable to a distortion that this supercell can't hold."], "on_the_method": {"known_error": "This sort of defect wasn't checked systematically, but donors' levels deeper than 0.1 eV were 0.3 eV from measured ones on average, and anion vacancies' 0.5 eV."}}, "run_times": {"this_property": ["Our DFT code, r²SCAN single point (16 atoms, 36 k-points): 12 s on 4 vCPUs (AMD EPYC).", "Our DFT code, HSE06 single point (16 atoms, 75 k-points): 2.2 min on 16 vCPUs (AMD EPYC).", "Our DFT code, r²SCAN single point with band energies (16 atoms, 75 k-points, bands at 4 k-points): 16 s on 4 vCPUs (AMD EPYC).", "Our DFT code, r²SCAN DFPT Γ-point phonons, permittivity and Born charges with their ground state (16 atoms, 64 k-points, further k-points of its own for the field's response): 80 s on 16 vCPUs (AMD EPYC).", "pydefect, finite-size charge corrections, 18 runs: 2 to 4 s each on 4 vCPUs (AMD EPYC), summing to 44 s.", "Its runs, timed or not, include those on the perfect crystal, and the semilocal search for the defect's structures."]}}